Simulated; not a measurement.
{"formula": "TbZn", "space_group": "Pm-3m", "property": "surface energy and work function", "of": {"face": "(1 1 1)", "termination": "half a plane of Zn, with Tb at 1.03 Å beneath it as cut"}, "method": {"name": "r²SCAN on a slab", "program": "our DFT code", "known_error": "In our r²SCAN tests on four faces of Fe and Ni, work functions were 0.25 to 1.0 eV too low, and Fe's mean surface energy matched measurement; other magnets' are untested."}, "notes": ["The slab was started in the crystal's magnetic order, and no other was tried at the face.", "The surface stress is rough: in our test on one face of a metal, it went from 0.8 to 1.9 N/m with the mesh and the thickness.", "The cut leaves half of one plane on each side, and a face that ends in a whole plane can have very different values.", "The cut breaks 27.3 Tb–Zn (3.08 Å) and 13.7 Tb–Tb (3.56 Å) bonds per nm², for the two new faces together.", "The slab is bare and stoichiometric. A learned potential (PET-OMat) chose its cut and starting positions, from which r²SCAN relaxed it. A reconstruction may have been missed, and no other thickness was tried.", "The remaining notes are on the crystal's structure and ground state.", "Tb is calculated as trivalent, with its 4f electrons held in the core, so their moment and levels are left out. Its PAW file is pslibrary's, regenerated with an added f projector that was set by agreement with VASP."], "caution": "The crystal's structure or ground state is in some doubt; see the notes after the results.", "values": {"surface_energy_J_per_m2": 1.25, "work_function_eV": 3.2, "tensile_surface_stress_averaged_over_directions_N_per_m": 1.3, "outer_atoms_move_out_from_slab_middle_A": {"Zn": -0.36}}, "structure": {"cell": {"a": 3.561}, "sites": [["Tb", "1a", 0, 0, 0], ["Zn", "1b", 0.5, 0.5, 0.5]], "relaxed_in": "r²SCAN", "starting_structure": "a measured one from the Crystallography Open Database", "slab": {"atoms": 28, "thickness_A": 14.4, "surface_cell": {"a": 5.04, "b": 8.72, "gamma": 90.0}}}, "ground_state": {"method": "r²SCAN", "program": "our DFT code", "energy_above_hull_meV_per_atom": 0, "magnetic_order_without_4f_moments": "ferromagnetic", "kind_of_order_is_decided_in_this_method": false}, "notes_on_the_results": {"notes": ["Another cut of this face gives 1.28 J/m², as the mean of its two sides.", "The remaining notes are on the crystal's structure and ground state.", "The magnetic order is undecided, since the lowest states are too close to rank with confidence. DFT often gives a metal weak moments, outside its 4f shells, that the real one lacks, so this one's may not be real. In the real crystal, ordered 4f spins can induce such weak moments, and set their order."]}, "run_times": {"this_property": ["The learned potential PET-OMat, first guess at the structure, which DFT may not use (2 atoms): 7 s on 4 vCPUs (Intel Xeon).", "The learned potential PET-OMat, screening and relaxations of candidate slabs, 3 runs (at most 96 atoms): from 37 s (7 faces) to 41 s (1 face) on 16 vCPUs (AMD EPYC), summing to 1.9 min.", "Our DFT code, r²SCAN relaxation in a fixed cell, 5 runs (spin-polarised, cell with vacuum): from 24 s (8 atoms, 121 k-points, 3 steps) to 5.6 min (28 atoms, 40 k-points, 6 steps) on 16 vCPUs (AMD EPYC), summing to 12 min.", "Our DFT code, r²SCAN single point, 3 runs (spin-polarised, cell with vacuum): from 66 s (14 atoms, 121 k-points) to 3.8 min (28 atoms, 77 k-points) on 16 vCPUs (AMD EPYC), summing to 6.2 min.", "Our DFT code, r²SCAN single point, 9 runs (spin-polarised): from 30 s (2 atoms, 4,864 k-points) to 4.8 min (4 atoms, 2,464 k-points) on 4 vCPUs (AMD EPYC), summing to 18 min.", "Together these used 6.7 vCPU-hours.", "These runs were for 4 cuts of its faces together."]}}